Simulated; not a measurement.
{"formula": "Sr2Mg5Al5", "space_group": "Pmmm", "property": "orbital make-up of the electronic states", "method": {"name": "r²SCAN, with Löwdin's projections of the states", "program": "our DFT code", "known_error": "In our tests on 61 crystals, our DFT code and VASP agreed within 0.05 eV on a centre and 1 point on a share nine times in ten, but another choice of orbitals often changes a share by 10 to 60% of itself, and typically moves a centre by 0.1 eV, or by 0.3 for an early metal's d and 0.7 for a metal's p."}, "notes": ["Our DFT code projects the states on free atoms' orbitals, made orthogonal by Löwdin's method, and our own script averages over energy, so counts and shares are approximate.", "A shell's centre is the mean energy of the middle 80% of its filled states, over all its element's atoms, and its marks are the means around their 10% and 90% points. Its count includes its share of the bonds, so a formally empty shell has one too.", "Energies are from the Fermi level, and states are counted down to −17 eV. A shell may have gaps between its marks, so its centre is a mean and needn't be a level. Weight in a distant band can pull a mark far out, and the centre too.", "Densities of states are of both spins, and are converged to about 5%, except beside narrow peaks and in dips. Those at the Fermi level are averaged over about 0.1 eV, so beside a steep edge they take in its tail.", "The rest of the states lies in shells that aren't named, such as most elements' outer s, or in no orbital, as between the atoms. Most metals' empty p shells aren't projected on, so their neighbours' counts and shares take in part of that weight.", "The empty d shell of Sr is projected on for the shares, and not for the counts.", "The d shell of Sr is wide enough to take in part of the neighbours' states, so its weight at the Fermi level can be too high."], "values": {"filled_shells": {"Al 3p": {"electrons_per_atom": 3.0, "centre_eV": -2.66, "lower_mark_eV": -5.9, "upper_mark_eV": -0.7}}, "states_at_the_fermi_level_per_eV_per_atom": 0.39, "mean_states_per_eV_per_atom_in_ranges_from_the_fermi_level": {"−1.5 to 0 eV": 0.39, "−0.3 to 0 eV": 0.35, "0 to 0.3 eV": 0.43, "0 to 1.5 eV": 0.44}, "shares_at_the_fermi_level_percent": {"Al 3p": 43, "Sr 4d": 18, "the rest": 39}, "states_at_the_fermi_level_per_eV_per_atom_of_its_element": {"Sr 4d": 0.43, "Al 3p": 0.4}}, "structure": {"cell": {"a": 4.679, "b": 5.873, "c": 10.248}, "sites": [["Sr", "1a", 0, 0, 0], ["Sr", "1g", 0, 0.5, 0.5], ["Mg", "1d", 0.5, 0, 0.5], ["Mg", "2q", 0, 0, 0.3251], ["Mg", "2r", 0, 0.5, 0.1651], ["Al", "1f", 0.5, 0.5, 0], ["Al", "4v", 0.5, 0.2484, 0.242]], "relaxed_in": "r²SCAN", "starting_structure": "a calculated one from the Alexandria database"}, "ground_state": {"method": "r²SCAN", "program": "our DFT code", "energy_above_hull_meV_per_atom": 52, "magnetic_order": "none"}, "notes_on_the_results": {"notes": ["Within 1.5 eV of the Fermi level the density of states, per eV and atom and averaged over about 0.1 eV, is highest (0.54) at −1.45 eV. Within 1.5 eV of the Fermi level it is lowest (0.31) at −0.75 eV."]}, "run_times": {"this_property": ["Our DFT code, r²SCAN single point with density of states, 2 runs (12 atoms, 192 k-points, 1,078-point k-mesh for the density of states): 13 to 61 s each on 16 vCPUs.", "Of these, the runs added for the analysis of the shells (methods run: r²SCAN) used 3.5 vCPU-minutes.", "Of these, the runs added for the analysis of the Fermi level (methods run: r²SCAN) used 16 vCPU-minutes.", "A calculation may also rest on runs that weren't added for it."]}}